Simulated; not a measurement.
{"material": "PtTeS on TeO₂", "family": "stacked monolayers of unlike semiconductors", "design": {"first": "TeO2", "second": "PtTeS"}, "what": "The band offsets of one monolayer on another. The barrier for an electron is the second sheet's conduction edge less the first's, and for a hole the first's valence edge less the second's. Where a sheet's two faces are of different elements, the one named last faces the other sheet. A polar sheet's free structure may be given either way up. No sheet's stability was tested. Structures are Cartesian, in Å.", "method": "Each free sheet is relaxed in r²SCAN+rVV10 within its structure type, after a rough relaxation in PBEsol. Its band edges against the vacuum are HSE06's, with r²SCAN's shift by spin–orbit coupling. A slightly strained common cell, relaxed in r²SCAN+rVV10, adds the dipole that joining makes. It stands for a twisted or incommensurate stack, on which the spacing and binding depend. The sheets' mixing of states and screening of each other are left out, as are excitons, and an alloy is one ordered cell. All is in VASP, without spin polarisation.", "check_against_measurements": {"summary": "No barrier for electrons was scored against a measurement in this family. Five between dichalcogenides of Mo, W or Pt were missed by 0.07 eV on average (Baranowski 2017, Li 2021, Catanzaro 2023, Zhao 2024, Zhang 2025). The one that was found for another sheet, from MoS₂ into BN, is converted from two measurements for holes that disagree (Xing 2020, Huberich 2026), and the calculation is 1.3 eV under their mean. The barrier for holes failed its check, mostly through doubtful measurements that it missed by up to 2.8 eV, as from WSe₂ into SnS₂ (Zribi 2019). It was 0.4 to 0.5 eV too small into BN from three dichalcogenides (Ulstrup 2019, Sushko 2020, Magorrian 2022), and 0.4 too large from MoSe₂ into PbI₂ (Xiao 2020). From WS₂ into GaS it is 0.97 eV, against 0.58 for stoichiometric GaS and 0.92 for a sulphur-poor film (Lu 2021). The least change below is a guess from those misses. No binding energy was checked.", "properties": {"barrier for electrons": {"bar": "unchecked", "least_change_taken_as_resolved": "0.6 eV"}}, "failed": {"barrier for holes": "an error in a change of 1.12 eV, against a bar of 0.35 and 1.07 for predicting no change, mostly through three doubtful measurements among nine"}}, "caution": "Some of these results are doubtful; see the notes after them.", "first": {"name": "TeO2", "formula": "TeO2", "structure_type": "as in tellurite", "edges_against_the_facing_vacuum_eV": {"r2SCAN": {"valence": -6.157, "conduction": -3.107}, "HSE06": {"valence": -6.6, "conduction": -2.851}, "HSE06_with_spin_orbit_shift": {"valence": -6.601, "conduction": -2.936}}, "edges_in_this_cell's_zone": ["Γ", "Γ"], "gap_eV": 3.665, "least_direct_gap_eV": 3.665, "vacuum_rise_from_far_to_facing_side_eV": -0.0, "before_relaxing": {"symbols": ["Te", "Te", "O", "O", "O", "O", "O", "O", "Te", "Te", "O", "O"], "cell": [[5.464, 0.0, 0.0], [0.0, 5.607, 0.0], [0.0, 0.0, 18.18818]], "positions": [[5.324668, 4.923507, 10.516627], [0.139332, 0.683493, 7.671553], [4.715432, 4.608954, 8.769145], [4.250992, 3.285702, 11.18818], [0.748568, 0.998046, 9.419035], [3.945008, 0.482202, 11.18818], [1.518992, 5.124798, 7.0], [1.213008, 2.321298, 7.0], [2.871332, 2.120007, 10.516627], [2.592668, 3.486993, 7.671553], [1.983432, 3.801546, 9.419035], [3.480568, 1.805454, 8.769145]]}, "relaxed": {"symbols": ["Te", "Te", "O", "O", "O", "O", "O", "O", "Te", "Te", "O", "O"], "cell": [[5.192909, 0.0, 0.0], [0.0, 5.571095, 0.0], [0.0, 0.0, 17.974703]], "positions": [[5.083525, 4.874988, 10.424034], [0.109384, 0.696107, 7.550669], [4.474066, 4.613458, 8.643875], [4.180796, 3.175455, 10.974703], [0.718843, 0.957636, 9.330829], [3.608567, 0.389907, 10.974703], [1.584341, 5.181187, 7.0], [1.012113, 2.39564, 7.0], [2.705839, 2.08944, 10.424034], [2.48707, 3.481654, 7.550669], [1.877612, 3.743184, 9.330829], [3.315297, 1.827911, 8.643875]]}}, "second": {"name": "PtTeS", "formula": "PtTeS", "structure_type": "octahedra, like CdI₂", "edges_against_the_facing_vacuum_eV": {"r2SCAN": {"valence": -6.576, "conduction": -5.498}, "HSE06": {"valence": -6.78, "conduction": -5.339}, "HSE06_with_spin_orbit_shift": {"valence": -6.597, "conduction": -5.367}}, "edges_in_this_cell's_zone": ["Γ", "K"], "gap_eV": 1.23, "least_direct_gap_eV": 1.786, "vacuum_rise_from_far_to_facing_side_eV": 1.621, "before_relaxing": {"symbols": ["S", "Pt", "Te"], "cell": [[3.4463, 0.0, 0.0], [-1.72315, 2.984583, 0.0], [0.0, 0.0, 17.243592]], "positions": [[-0.0, 1.989722, 7.0], [0.0, 0.0, 8.359818], [1.72315, 0.994861, 10.243592]]}, "relaxed": {"symbols": ["S", "Pt", "Te"], "cell": [[3.755893, 0.0, 0.0], [-1.877947, 3.252699, 0.0], [0.0, 0.0, 16.6527]], "positions": [[-0.0, 2.168466, 7.0], [-0.0, 0.0, 8.208981], [1.877947, 1.084233, 9.6527]]}}, "alignment": "type I, with both carriers lowest in PtTeS", "barriers_from_first_into_second_eV": {"electron": -2.216, "hole": -0.219}, "stack": {"principal_strains": [[0.0009, -0.0082], [0.0084, -0.0009]], "spacing_A": 3.013, "rigid_binding_meV_per_A2": 15.37, "rise_of_second_sheet_by_the_dipole_eV": 0.216, "before_relaxing": {"symbols": ["Te", "Te", "O", "O", "O", "O", "O", "O", "Te", "Te", "O", "O", "Te", "Te", "O", "O", "O", "O", "O", "O", "Te", "Te", "O", "O", "Te", "Te", "O", "O", "O", "O", "O", "O", "Te", "Te", "O", "O", "Te", "Te", "O", "O", "O", "O", "O", "O", "Te", "Te", "O", "O", "Te", "Te", "O", "O", "O", "O", "O", "O", "Te", "Te", "O", "O", "Te", "Te", "O", "O", "O", "O", "O", "O", "Te", "Te", "O", "O", "S", "Pt", "Te", "S", "Pt", "Te", "S", "Pt", "Te", "S", "Pt", "Te", "S", "Pt", "Te", "S", "Pt", "Te", "S", "Pt", "Te", "S", "Pt", "Te", "S", "Pt", "Te", "S", "Pt", "Te", "S", "Pt", "Te", "S", "Pt", "Te", "S", "Pt", "Te", "S", "Pt", "Te"], "cell": [[7.564071, 0.0, 0.0], [-1.739747, 22.780764, 0.0], [0.0, 0.0, 23.678403]], "positions": [[2.476925, 11.944766, 10.424034], [2.767483, 18.429585, 7.550669], [2.695612, 12.568609, 8.643875], [1.84177, 13.763056, 10.974703], [2.548795, 17.805743, 9.330829], [0.19058, 16.079839, 10.974703], [5.053827, 14.294514, 7.0], [3.402637, 16.611295, 7.0], [2.039851, 15.581608, 10.424034], [3.204556, 14.792744, 7.550669], [3.805554, 15.060112, 9.330829], [1.438853, 15.314239, 8.643875], [6.548918, 8.147972, 10.424034], [-0.724595, 14.632791, 7.550669], [6.767605, 8.771815, 8.643875], [5.913763, 9.966262, 10.974703], [-0.943282, 14.008949, 9.330829], [4.262573, 12.283045, 10.974703], [1.56175, 10.49772, 7.0], [-0.08944, 12.814501, 7.0], [6.111844, 11.784814, 10.424034], [-0.287522, 10.99595, 7.550669], [0.313477, 11.263318, 9.330829], [5.510846, 11.517445, 8.643875], [3.05684, 4.351178, 10.424034], [3.347399, 10.835997, 7.550669], [3.275527, 4.975021, 8.643875], [2.421686, 6.169469, 10.974703], [3.128711, 10.212155, 9.330829], [0.770496, 8.486251, 10.974703], [5.633743, 6.700926, 7.0], [3.982553, 9.017707, 7.0], [2.619767, 7.98802, 10.424034], [3.784472, 7.199156, 7.550669], [4.38547, 7.466524, 9.330829], [2.018769, 7.720652, 8.643875], [7.128834, 0.554385, 10.424034], [-0.144679, 7.039203, 7.550669], [7.347521, 1.178227, 8.643875], [6.493679, 2.372675, 10.974703], [-0.363367, 6.415361, 9.330829], [4.842489, 4.689457, 10.974703], [2.141666, 2.904132, 7.0], [0.490476, 5.220913, 7.0], [6.69176, 4.191226, 10.424034], [0.292394, 3.402362, 7.550669], [0.893393, 3.66973, 9.330829], [6.090762, 3.923858, 8.643875], [1.897009, 19.538354, 10.424034], [3.927315, 3.242409, 7.550669], [2.115696, 20.162197, 8.643875], [1.261854, 21.356644, 10.974703], [3.708627, 2.618567, 9.330829], [1.350412, 0.892663, 10.974703], [4.473912, 21.888102, 7.0], [4.562469, 1.424119, 7.0], [3.199683, 0.394432, 10.424034], [2.62464, 22.386332, 7.550669], [3.225638, 22.6537, 9.330829], [2.598685, 0.127064, 8.643875], [5.969002, 15.74156, 10.424034], [-1.30451, 22.226379, 7.550669], [6.187689, 16.365403, 8.643875], [5.333847, 17.55985, 10.974703], [-1.523198, 21.602537, 9.330829], [3.682658, 19.876633, 10.974703], [0.981834, 18.091308, 7.0], [-0.669356, 20.408089, 7.0], [5.531928, 19.378402, 10.424034], [-0.867437, 18.589538, 7.550669], [-0.266439, 18.856906, 9.330829], [4.930931, 19.111033, 8.643875], [4.207289, 17.526772, 14.025703], [4.221696, 19.696369, 15.234684], [2.323474, 18.61157, 16.678403], [6.076696, 14.272377, 14.025703], [6.091103, 16.441974, 15.234684], [4.192882, 15.357176, 16.678403], [0.425253, 17.526772, 14.025703], [0.43966, 19.696369, 15.234684], [6.105509, 18.61157, 16.678403], [2.294661, 14.272377, 14.025703], [2.309068, 16.441974, 15.234684], [0.410846, 15.357176, 16.678403], [4.164068, 11.017983, 14.025703], [4.178476, 13.187579, 15.234684], [2.280254, 12.102781, 16.678403], [6.033476, 7.763588, 14.025703], [6.047883, 9.933184, 15.234684], [4.149661, 8.848386, 16.678403], [0.382033, 11.017983, 14.025703], [0.39644, 13.187579, 15.234684], [6.062289, 12.102781, 16.678403], [2.251441, 7.763588, 14.025703], [2.265848, 9.933184, 15.234684], [0.367626, 8.848386, 16.678403], [4.120848, 4.509193, 14.025703], [4.135255, 6.67879, 15.234684], [2.237034, 5.593991, 16.678403], [5.990256, 1.254798, 14.025703], [6.004663, 3.424395, 15.234684], [4.106441, 2.339597, 16.678403], [0.338813, 4.509193, 14.025703], [0.35322, 6.67879, 15.234684], [6.019069, 5.593991, 16.678403], [2.208221, 1.254798, 14.025703], [2.222628, 3.424395, 15.234684], [0.324406, 2.339597, 16.678403], [2.337881, 20.781167, 14.025703], [4.092035, 0.17, 15.234684], [0.454066, 21.865965, 16.678403], [6.119916, 20.781167, 14.025703], [0.31, 0.17, 15.234684], [4.236102, 21.865965, 16.678403]]}, "relaxed": {"symbols": ["Te", "Te", "O", "O", "O", "O", "O", "O", "Te", "Te", "O", "O", "Te", "Te", "O", "O", "O", "O", "O", "O", "Te", "Te", "O", "O", "Te", "Te", "O", "O", "O", "O", "O", "O", "Te", "Te", "O", "O", "Te", "Te", "O", "O", "O", "O", "O", "O", "Te", "Te", "O", "O", "Te", "Te", "O", "O", "O", "O", "O", "O", "Te", "Te", "O", "O", "Te", "Te", "O", "O", "O", "O", "O", "O", "Te", "Te", "O", "O", "S", "Pt", "Te", "S", "Pt", "Te", "S", "Pt", "Te", "S", "Pt", "Te", "S", "Pt", "Te", "S", "Pt", "Te", "S", "Pt", "Te", "S", "Pt", "Te", "S", "Pt", "Te", "S", "Pt", "Te", "S", "Pt", "Te", "S", "Pt", "Te", "S", "Pt", "Te", "S", "Pt", "Te"], "cell": [[7.564071, 0.0, 0.0], [-1.739747, 22.780764, 0.0], [0.0, 0.0, 23.631596]], "positions": [[2.466464, 11.93647, 10.429357], [2.779969, 18.429136, 7.570836], [2.701496, 12.560639, 8.645166], [1.799099, 13.745324, 10.934944], [2.541432, 17.801541, 9.350832], [0.191739, 16.0775, 10.987081], [5.052375, 14.28666, 7.002855], [3.412461, 16.611434, 7.01031], [2.042069, 15.577161, 10.439577], [3.19871, 14.789127, 7.556204], [3.810465, 15.059953, 9.335587], [1.434372, 15.322095, 8.653985], [6.531295, 8.148734, 10.432552], [-0.713011, 14.632865, 7.566159], [6.777713, 8.774004, 8.650581], [5.896643, 9.966236, 10.98563], [-0.951728, 14.003826, 9.344899], [4.267656, 12.324624, 10.96438], [1.562549, 10.490124, 7.003261], [-0.080987, 12.813645, 7.012501], [6.120333, 11.792757, 10.448726], [-0.292079, 10.991765, 7.564295], [0.326712, 11.264385, 9.343838], [5.513895, 11.5145, 8.6642], [3.047944, 4.347346, 10.434734], [3.360417, 10.837175, 7.562577], [3.27641, 4.970405, 8.65164], [2.407628, 6.161515, 10.983225], [3.127647, 10.208549, 9.342104], [0.76734, 8.496451, 10.991434], [5.632914, 6.695048, 7.002061], [3.990157, 9.015579, 7.008037], [2.621384, 7.988856, 10.448223], [3.77852, 7.195908, 7.559662], [4.391494, 7.466038, 9.337645], [2.012122, 7.718565, 8.66404], [7.106628, 0.555665, 10.432374], [-0.131378, 7.040571, 7.561868], [7.34647, 1.175141, 8.648438], [6.48466, 2.38078, 10.970602], [-0.36594, 6.411077, 9.337944], [4.854527, 4.716838, 10.952028], [2.143972, 2.894895, 7.0], [0.500139, 5.221139, 7.003856], [6.706208, 4.20428, 10.430481], [0.288244, 3.3988, 7.552557], [0.906622, 3.668749, 9.331252], [6.093436, 3.920374, 8.647986], [1.885817, 19.538294, 10.441354], [3.939516, 3.243646, 7.564612], [2.123578, 20.159287, 8.658452], [1.230974, 21.357972, 10.967238], [3.704792, 2.613959, 9.343891], [1.34419, 0.90647, 10.967794], [4.472317, 21.879973, 7.001408], [4.57256, 1.423598, 7.008455], [3.199549, 0.401465, 10.439498], [2.619065, 22.383729, 7.558], [3.231516, 22.654228, 9.338232], [2.594869, 0.130243, 8.65497], [5.954105, 15.73636, 10.433983], [-1.294372, 22.227636, 7.565531], [6.1958, 16.361142, 8.651939], [5.336002, 17.560479, 10.969932], [-1.533401, 21.598893, 9.342908], [3.688732, 19.888016, 10.987685], [0.983005, 18.083908, 7.002942], [-0.660491, 20.407865, 7.00831], [5.544576, 19.386271, 10.437706], [-0.870916, 18.585846, 7.556411], [-0.25435, 18.858149, 9.334204], [4.928794, 19.109244, 8.656714], [4.185185, 17.519828, 13.988447], [4.221106, 19.692598, 15.18967], [2.328066, 18.629119, 16.631596], [6.070669, 14.266332, 13.967305], [6.088988, 16.44138, 15.173197], [4.206255, 15.363341, 16.620434], [0.429963, 17.53733, 13.983835], [0.441943, 19.696159, 15.19075], [6.113682, 18.607396, 16.620174], [2.299702, 14.287058, 13.999445], [2.307953, 16.445976, 15.206408], [0.404315, 15.35952, 16.623969], [4.152165, 11.00857, 13.983954], [4.17951, 13.188779, 15.184881], [2.283729, 12.115072, 16.61921], [6.024557, 7.754674, 13.979414], [6.045136, 9.932829, 15.173807], [4.158517, 8.85972, 16.619031], [0.381478, 11.018873, 13.966921], [0.398165, 13.189738, 15.176494], [6.073502, 12.103491, 16.611396], [2.259553, 7.765153, 13.991898], [2.266401, 9.935441, 15.188615], [0.367445, 8.850271, 16.61518], [4.095693, 4.499774, 14.000576], [4.132159, 6.678279, 15.192441], [2.235952, 5.606584, 16.626346], [5.975875, 1.239568, 13.983715], [6.000239, 3.418928, 15.178518], [4.116805, 2.345377, 16.627761], [0.336358, 4.498693, 13.976808], [0.353104, 6.677001, 15.174607], [6.030262, 5.593878, 16.614106], [2.223938, 1.257563, 13.997412], [2.222026, 3.42117, 15.204552], [0.317942, 2.335417, 16.623157], [2.340339, 20.771887, 13.996798], [4.093713, 0.165328, 15.201924], [0.451903, 21.873739, 16.628796], [-1.449806, 20.775991, 13.974079], [0.308987, 0.166934, 15.177973], [4.253128, 21.867083, 16.623358]]}}, "notes_on_the_results": {"warnings": ["One barrier is too near zero for this method to settle the type of alignment."]}, "run_times": ["r²SCAN+rVV10 relaxation of a free sheet in VASP, on 6×6 k-points (12 atoms): 1,991 s on 16 vCPUs (AMD EPYC).", "r²SCAN and HSE06 bands of a free sheet in VASP, on 10×8 k-points (12 atoms): 600 s on 60 vCPUs (AMD EPYC).", "r²SCAN bands of a free sheet with spin–orbit coupling in VASP, on 10×8 k-points (12 atoms): 339 s on 60 vCPUs (AMD EPYC).", "r²SCAN+rVV10 relaxation of a free sheet in VASP, on 8×8 k-points (3 atoms): 341 s on 16 vCPUs (Intel Xeon).", "r²SCAN and HSE06 bands of a free sheet in VASP, on 12×12 k-points (3 atoms): 122 s on 16 vCPUs (AMD EPYC).", "r²SCAN bands of a free sheet with spin–orbit coupling in VASP, on 24×24 k-points (3 atoms): 206 s on 16 vCPUs (Intel Xeon).", "r²SCAN+rVV10 search for the stack's spacing in VASP, on 3×1 k-points (114 atoms): 1,170 s on 60 vCPUs (AMD EPYC).", "r²SCAN+rVV10 relaxation of the stack in VASP, on 3×1 k-points, 2 runs (114 atoms): 1,045 to 1,573 s each on 60 vCPUs (AMD EPYC, Intel Xeon).", "r²SCAN+rVV10 energy and dipole of the stack in VASP, on 3×1 k-points (114 atoms): 752 s on 60 vCPUs (AMD EPYC).", "r²SCAN+rVV10 energy and dipole of the stack's lower sheet in VASP, on 3×1 k-points (72 atoms): 418 s on 60 vCPUs (Intel Xeon).", "r²SCAN+rVV10 energy and dipole of the stack's upper sheet in VASP, on 3×1 k-points (42 atoms): 187 s on 60 vCPUs (AMD EPYC)."]}